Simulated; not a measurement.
{"formula": "DyHoO2Te", "space_group": "P2_1/m", "property": "refractive index and optical absorption", "method": {"name": "r²SCAN by independent particles, moved to HSE06's gap, without excitons, local fields, phonons or spin–orbit coupling", "program": "our DFT code", "known_error": "We have no test with 4f electrons held in the core, and in our tests on 54 other crystals with direct gaps over 1.2 eV, it missed the refractive index measured below the gap by 3% on average."}, "notes": ["The onsets share the error of HSE06's gap. In our tests on six semiconductors with 4f electrons in the core, HSE06's gap was narrower than the measured one, mostly an edge of absorption, by 0.35 eV on average and by up to 0.6.", "Coordinates of k are in the reciprocal axes of the conventional cell.", "The remaining notes are on the crystal's structure and ground state.", "Dy and Ho are calculated as trivalent, with their 4f electrons held in the core, so those moments and levels are left out. Their PAW files are pslibrary's, regenerated with an added f projector that was set by agreement with VASP.", "The gap in r²SCAN is usually too narrow, but the 4f levels that are left out, above all Pr's and Tb's, can really lie inside a wide gap, and make the real one narrower still.", "With spin–orbit coupling a gap in r²SCAN is usually too narrow, so it needn't be nearer the real one than the gap without.", "The ground state's values with spin–orbit coupling are our DFT code's without it, plus the changes that VASP finds in r²SCAN, since our DFT code can't add it with our PAW files that hold 4f electrons in the core."], "caution": "Some of these results are doubtful; see the notes after them.", "structure": {"cell": {"a": 6.74, "b": 4.039, "c": 7.683, "beta": 106.46}, "sites": [["Dy", "2e", 0.1675, 0.25, 0.4213], ["Ho", "2e", 0.1617, 0.25, 0.9114], ["O", "2e", 0.9814, 0.25, 0.6233], ["O", "2e", 0.9928, 0.25, 0.1206], ["Te", "2e", 0.5474, 0.25, 0.2594]], "relaxed_in": "r²SCAN", "starting_structure": "a calculated one from the Alexandria database"}, "values": {"refractive_index_at_long_wavelengths": 2.37, "electronic_permittivity": 5.61, "refractive_index_at_589_nm": 2.5, "refractive_index_at_589_nm_by_polarisation": {"perpendicular to the bc plane": 2.41, "along b": 2.48, "along c": 2.59}, "birefringence_at_long_wavelengths": 0.135, "birefringence_at_589_nm": 0.181, "abbe_number": 14, "onset_of_direct_absorption_at_1_per_μm_eV": 3.42, "onset_above_band_gap_eV": 0.78, "onset_of_direct_absorption_at_10_per_μm_eV": 4.03, "direct_absorption_at_589_nm_per_μm": 0, "efficiency_of_an_ideal_solar_cell_0.5_μm_thick_by_direct_absorption_percent": 1.4}, "ground_state": {"method": "r²SCAN", "program": "our DFT code", "energy_above_hull_meV_per_atom": 0, "magnetic_order_without_4f_moments": "none"}, "notes_on_the_results": {"notes": ["Every transition is moved up by 0.31 eV, which makes the least direct gap 3.19 eV, as in HSE06. The band gap in HSE06 is 2.64 eV, and without phonons nothing is absorbed between the two.", "The transition across r²SCAN's least direct gap, at the zone-boundary point k = (0.5, 0, 0), is allowed: its Kane energy 2|p|²/m is 1.20 eV, as a mean over polarisations.", "Some polarisation reaches 1 per μm at 3.21 eV, and at 3.97 eV all of them do, a spread of 0.76 eV. The first polarisation lies along b and the last nearly perpendicular to the bc plane, 90° apart.", "Up to 10 eV, the mean ε₂, smoothed by 0.1 eV, has peaks of 8.5 at 4.4 eV, 8.8 at 5.7 eV and 7.1 at 7.2 eV.", "Sunlight (AM1.5G) offers 4.6 mA/cm² above the band gap of 2.64 eV, of which a film 500 nm thick on a mirror, with no reflection at its front, absorbs 0.7 by direct transitions. With only the radiative loss of a perfect absorber with that gap, a film's efficiency would be 1.4%. With so indirect a gap a real film also absorbs with a phonon's help, as silicon does, and could be far more efficient.", "If p, d or f levels of Te form a band edge, spin–orbit coupling mixes them, which can shrink the spread between polarisations. The 4f electrons of Dy and Ho are held in the core, so every transition from or to them is missing, and the real crystal can absorb light below these onsets.", "Spin–orbit coupling, which is left out, narrows the least direct gap by an estimated 0.09 eV, and may move the onsets by as much.", "The remaining notes are on the crystal's structure and ground state.", "The ground state's band edges weren't searched for again with spin–orbit coupling, so its gap with that may be too wide."]}, "run_times": {"this_property": ["Our DFT code, HSE06 single point with band energies (10 atoms, 50 k-points, bands at 7 k-points): 3.1 min on 16 vCPUs (Intel Xeon).", "Our DFT code, r²SCAN single point with independent-particle optics (10 atoms, 80 k-points, 110 bands, k·p interpolation between the k-points): 73 s on 4 vCPUs (Intel Xeon).", "Our DFT code, r²SCAN single point with independent-particle optics (10 atoms, 80 k-points, 1 k-point for the optics, 39 empty bands): 22 s on 4 vCPUs (Intel Xeon).", "Together these used 56 vCPU-minutes."]}}